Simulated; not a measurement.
{"formula": "Na2Ra2UO2S4", "space_group": "P-1", "property": "refractive index and optical absorption", "method": {"name": "r²SCAN by independent particles, moved to HSE06's gap, without excitons, local fields, phonons or spin–orbit coupling", "program": "dft", "known_error": "In our tests on 54 crystals with direct gaps over 1.2 eV, it missed the refractive index measured below the gap by 3% on average, while Abbe numbers were about a quarter too high, and absorption near the edge was often only half the measured."}, "notes": ["The onsets share the error of HSE06's gap. In our three tests on gaps that end in an empty f level, HSE06 without spin–orbit coupling lay 0 to 1.1 eV above the measured optical gap.", "Coordinates of k are in the reciprocal axes of the conventional cell.", "The remaining notes are on the crystal's structure and ground state.", "Nearly all the compounds of Ra from which the hull is built are copies of like elements' compounds, so a missing competing phase is likelier than usual.", "The gap in r²SCAN is typically 20 to 30% too narrow, by our tests."], "caution": "Some of these results are doubtful; see the notes after them.", "structure": {"cell": {"a": 6.597, "b": 6.73, "c": 6.824, "alpha": 81.03, "beta": 67.33, "gamma": 74.58}, "sites": [["Na", "2i", 0.1049, 0.4098, 0.2135], ["Ra", "2i", 0.4165, 0.8059, 0.3199], ["U", "1a", 0, 0, 0], ["O", "2i", 0.224, 0.0914, 0.0492], ["S", "2i", 0.107, 0.2014, 0.6162], ["S", "2i", 0.3079, 0.6646, 0.8322]], "relaxed_in": "r²SCAN", "starting_structure": "a guess, made by putting other elements into another crystal's structure, with its cell estimated from like compounds, by learned potentials and a fit to DFT's volumes"}, "values": {"refractive_index_at_long_wavelengths": 2.13, "electronic_permittivity": 4.52, "refractive_index_at_589_nm": 2.26, "refractive_index_at_589_nm_by_polarisation": {"at 24° from a": 2.08, "at 41° from c": 2.3, "at 52° from b": 2.38}, "birefringence_at_long_wavelengths": 0.188, "birefringence_at_589_nm": 0.296, "abbe_number": null, "onset_of_direct_absorption_at_1_per_μm_eV": 2.85, "onset_above_band_gap_eV": 0.26, "onset_of_direct_absorption_at_10_per_μm_eV": 3.07, "direct_absorption_at_589_nm_per_μm": 0, "efficiency_of_an_ideal_solar_cell_0.5_μm_thick_by_direct_absorption_percent": 7.1}, "ground_state": {"method": "r²SCAN", "program": "dft", "energy_above_hull_meV_per_atom": 0, "magnetic_order": "none"}, "notes_on_the_results": {"notes": ["Every transition is moved up by 1.16 eV, which makes the least direct gap 2.63 eV, as in HSE06. The band gap in HSE06 is 2.58 eV, and without phonons nothing is absorbed between the two.", "The transition across r²SCAN's least direct gap, at the zone-boundary point k = (0, 0.5, 0), is forbidden or nearly so: its Kane energy 2|p|²/m is under 0.01 eV. No transition at that point up to 3.0 eV higher has a mean Kane energy of 1 eV.", "Some polarisation reaches 1 per μm at 2.69 eV, and at 2.93 eV all of them do, a spread of 0.24 eV. The first polarisation lies at 28° from c and the last at 18° from c, 45° apart. In between, the strongest absorption falls back to 1.2 per μm, at 2.80 eV.", "Up to 10 eV, the mean ε₂, smoothed by 0.1 eV, has 5 peaks, of which the lowest in energy and the most prominent are 4.5 at 3.3 eV, 2.8 at 5.1 eV, 4.5 at 6.0 eV and 6.5 at 8.1 eV.", "The mean index rises by 0.1526 from 656 to 486 nm, for an Abbe number of 8.2, which doesn't count, since the crystal absorbs at or near those wavelengths.", "Sunlight (AM1.5G) offers 5.2 mA/cm² above the band gap of 2.58 eV, of which a film 500 nm thick on a mirror, with no reflection at its front, absorbs 3.4. With only the radiative loss of a perfect absorber with that gap, a film's efficiency would be 7.1%.", "With an empty 5f shell, the real absorption can begin far under HSE06's gap. UO₃'s begins about 1 eV under it (Wei et al., Chem. Sci. 16, 6744, 2025), and uranyl salts absorb from 2.5 eV (Skrodzki et al., Sci. Rep. 8, 11629, 2018), though our HSE06 gives UO₂F₂ a gap of 5.0 eV. If p, d or f levels of uranium form a band edge, spin–orbit coupling mixes them, which can brighten a weak or forbidden transition, though not one that parity forbids, and can shrink the spread between polarisations. r²SCAN misplaces the f levels of uranium, so the transitions from or to them are unreliable.", "Spin–orbit coupling, which is left out, narrows the least direct gap by 0.24 eV, and may move the onsets by as much."]}, "run_times": {"this_property": ["HSE06 single point with band energies (11 atoms, 60 k-points, bands at 6 k-points): 5.3 min on 32 vCPUs (Intel Xeon).", "r²SCAN single point with independent-particle optics, 2 runs (11 atoms, 80 k-points): 60 s (1 k-point for the optics, 39 empty bands) and 14 min (72 empty bands, k·p interpolation between the k-points) on 4 vCPUs (Intel Xeon).", "Together these used 3.8 vCPU-hours."]}}